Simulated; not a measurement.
{"formula": "TlBr5", "space_group": "Cm", "property": "Bader charges", "method": {"name": "r²SCAN+rVV10, with Bader's analysis of the density", "program": "our DFT code", "known_error": "In our tests on over 100 crystals, our DFT code's and VASP's mean charges of an element differed by 0.01 e in the median, and by about 0.3 e at most, in perchlorates, where our DFT code's match a calculation with all the electrons."}, "notes": ["Sites are numbered by element in the order of the structure's list, and are given only where an element's atoms differ by 0.05 e or more.", "A Bader charge is not an oxidation state: in a salt it's usually smaller, and in an alloy it also counts how the atoms share the space.", "Our own script averages the atoms' charges, and gives any maximum of the density on a bond between two like atoms of a non-metal or metalloid to those atoms.", "The values leave out spin–orbit coupling.", "The remaining notes are on the crystal's structure and ground state.", "The gap of a halide in r²SCAN+rVV10 is typically 25 to 35% too narrow, by our tests."], "caution": "The crystal's structure or ground state is in some doubt; see the notes after the results.", "values": {"mean_charges_e": {"Tl": 0.74, "Br": -0.15}, "charges_of_unlike_sites_e": {"Br1": -0.06, "Br2": -0.07, "Br3": -0.18, "Br4": -0.39, "Br5": -0.04}, "mean_basin_volumes_Å3": {"Tl": 31.4, "Br": 33.9}}, "structure": {"cell": {"a": 8.118, "b": 6.378, "c": 8.971, "beta": 116.19}, "sites": [["Tl", "2a", 0, 0, 0], ["Br", "2a", -0.1457, 0, 0.3012], ["Br", "2a", 0.1779, 0, 0.4099], ["Br", "2a", 0.6111, 0, 0.6097], ["Br", "2a", 0.4422, 0, 0.1001], ["Br", "2a", 0.5248, 0, 0.8398]], "relaxed_in": "r²SCAN+rVV10", "starting_structure": "a calculated one from the Alexandria database"}, "ground_state": {"method": "r²SCAN+rVV10", "program": "our DFT code", "energy_above_hull_meV_per_atom": 84, "magnetic_order": "none"}, "notes_on_the_results": {"notes": ["The basins leave out 4% of the cell, where the density is under 0.001 electrons per bohr³.", "The remaining notes are on the crystal's structure and ground state.", "The crystal's relaxation moved far from the starting structure."]}, "run_times": {"this_property": ["Our DFT code, r²SCAN+rVV10 single point with Bader charges (6 atoms, 192 k-points): 68 s on 4 vCPUs (Intel Xeon)."]}}